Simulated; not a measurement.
{"formula": "SnTe", "space_group": "Pnma", "property": "relaxed structure and formation energy", "method": {"name": "r²SCAN+rVV10", "program": "our DFT code", "known_error": "On layered crystals in our tests, it missed measured formation enthalpies by 0.08 eV per atom and volumes by 1.9% on average. Its competing phases and elements may have used one too. Put on one zero, their energies agreed within 0.13 meV per atom in nine of ten, but about one magnetic run in fifty ended in another state."}, "notes": ["A learned potential took the relaxation's first steps, and DFT finished it. No distortion of lower symmetry was looked for, except any that an order of spins or orbitals brings, so the crystal may be unstable against one.", "The values with spin–orbit coupling rest on a further run, with no atom moved. All the others leave it out. In our tests on six compounds, our DFT code and VASP differed by 0.01 eV per atom on average in the coupling's effect on the formation energy.", "The hull is built from a list of measured and predicted phases of these elements, in the same method. Most of those were relaxed by a learned potential and then loosely by DFT, which in a few left the potential's cell as it was.", "The formation energy is relative to grey Sn and trigonal Te."], "caution": "Some of these results are doubtful; see the notes after them.", "structure": {"cell": {"a": 12.256, "b": 4.429, "c": 4.748}, "sites": [["Sn", "4c", 0.12, 0.25, 0.0922], ["Te", "4c", 0.358, 0.25, 0.0112]], "relaxed_in": "r²SCAN+rVV10", "before_relaxation": {"source": "a calculated one from the Open Quantum Materials Database", "space_group": "Pnma", "cell": {"a": 12.272, "b": 4.475, "c": 4.705}, "sites": [["Sn", "4c", 0.1162, 0.25, 0.0929], ["Te", "4c", 0.3583, 0.25, 0.0211]]}}, "values": {"formation_energy_eV_per_atom": -0.27, "energy_above_hull_meV_per_atom": 13, "cohesive_energy_eV_per_atom": 3.26, "band_gap_eV": 0.28, "gap_is_direct": false, "least_direct_gap_eV": 0.76, "density_g_per_cm3": 6.35, "volume_Å3_per_atom": 32.21, "magnetic_order": "none", "formation_energy_with_spin_orbit_eV_per_atom": -0.258, "band_gap_with_spin_orbit_eV": 0.2, "least_direct_gap_with_spin_orbit_eV": 0.64, "dimensions_of_bonding": 2, "is_polar": false, "nearest_neighbours_Å": {"Sn–Te": 2.94}, "neighbours": {"Sn": "5 Te (1 at 2.94, 2 at 2.99 and 2 at 3.55 Å) [1 more Te at 3.72 Å]", "Te": "5 Sn (1 at 2.94, 2 at 2.99 and 2 at 3.55 Å)"}, "shortest_distances_of_other_pairs_Å": {"Sn–Sn": 3.78}, "lowest_mixture_of_other_formulas": [{"formula": "Sn7Te8", "space_group": "R3m", "share_of_atoms": 0.938, "formation_energy_eV_per_atom": -0.26, "structure_is_from": "our own calculations"}, {"formula": "Sn", "share_of_atoms": 0.062}], "energy_above_that_mixture_meV_per_atom": -26}, "measured": ["Measured on SnTe (NaCl type, Fm-3m): band gap 0.18 eV (300 K).", "Measured on SnTe (NaCl type, Fm-3m): band gap 0.18 eV (at L).", "Measured on SnTe (Fm-3m): band gap 0.18 eV.", "Measured on SnTe (Fm-3m): band gap 0.2 eV.", "Measured on SnTe (phase not stated): band gap 0.3 eV (8e+20 carriers per cm³, 4.2 K, p-type, tunnelling).", "Measured on SnTe (Fm-3m): cohesive energy 568 kJ/mol, or 2.94 eV per atom (heats of formation).", "Measured on SnTe (Fm-3m): cohesive energy 568 kJ/mol (heats of formation).", "Measured on SnTe (cubic, Fm-3m): density 6.45 g/cm³.", "Measured on SnTe (cubic, Fm-3m): density 6.451 g/cm³ (single crystal, 250 K).", "Measured on SnTe (Fm-3m): density 6.45 g/cm³ (298 K).", "Measured on SnTe (NaCl structure (B1), Fm-3m): formation enthalpy -61.2 kJ/mol, or -0.317 eV/atom (298 K).", "Measured on SnTe (Fm-3m): formation enthalpy -14.5 kcal/mol, or -0.314 eV/atom (298 K).", "Measured on SnTe (Fm-3m): formation enthalpy -61.3 kJ/mol (298 K).", "Measured on SnTe (Fm-3m): volume 31.45 Å³/atom (diffraction).", "Measured on SnTe (Fm-3m): volume 31.11 Å³/atom (diffraction)."], "notes_on_the_results": {"notes": ["With a gap as narrow as this crystal's, r²SCAN+rVV10 can put the wrong valley lowest, as it does in Ge.", "Through its 5 Te, Sn shares edges with 8 Sn, and corners with 4 Sn (Sn–Te–Sn 167°).", "The strongest bonds, judged by their lengths, form layers, and the shortest contact between those is Sn–Te at 3.72 Å.", "The crystal lies 13 meV per atom above another structure of this formula, a measured one (COD 4031692) in space group Fm-3m. That structure has a formation energy of −0.283 eV per atom and 31.8 Å³ per atom, and is listed with 2 atoms in its primitive cell. On its own mesh of k-points, that structure's gap is 0.5 eV in r²SCAN+rVV10 (a full calculation, which looks between those k-points, may find it up to 1 eV narrower, or closed).", "No moments survive from a start with parallel spins.", "The band gap is indirect, from a point near k = (0, 0, 0.38) to a point near k = (0, 0, 0.09). The least direct gap lies at a point near k = (0.1, 0, 0.4). Here k is in the reciprocal axes of the conventional cell.", "In r²SCAN+rVV10, a gap as narrow as this crystal's is often half the real one, or less."]}, "run_times": {"relaxation_and_ground_state": ["Our DFT code, r²SCAN+rVV10 single point, 4 runs (8 atoms): from 7 s (50 k-points, light settings) to 13 s (40 k-points, spin-polarised) on 4 vCPUs (AMD EPYC), summing to 40 s.", "Our DFT code, r²SCAN+rVV10 relaxation, 2 runs (8 atoms): 9 s (168 k-points, 8 steps) and 14 s (72 k-points, 9 steps) on 16 vCPUs (AMD EPYC).", "Our DFT code, r²SCAN+rVV10 single point with band energies (8 atoms, 100 k-points, bands at 121 k-points): 11 s on 16 vCPUs (AMD EPYC).", "Our DFT code, r²SCAN+rVV10 single point with band energies, 3 runs (8 atoms, 100 k-points): from 9 s (bands at 10 k-points) to 14 s (bands at 26 k-points) on 4 vCPUs (AMD EPYC), summing to 33 s.", "Our DFT code, r²SCAN+rVV10+SOC single point with band energies (8 atoms, 50 k-points, bands at 16 k-points): 12 s on 16 vCPUs (AMD EPYC).", "Together these used 17 vCPU-minutes."]}}